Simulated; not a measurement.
{"formula": "LiSr4Tl3", "space_group": "R-3m", "property": "relaxed structure and formation energy", "method": {"name": "r²SCAN", "program": "our DFT code", "known_error": "On alloys and other crystals with few anions or none in our tests, it missed measured formation enthalpies by 0.05 eV per atom and volumes by 1.5% on average. Its competing phases and elements may have used any of our builds. Put on one zero, their energies agreed within 0.13 meV per atom in nine of ten, but about one magnetic run in fifty ended in another state."}, "notes": ["A learned potential took the relaxation's first steps, and DFT finished it. No distortion of lower symmetry was looked for, except any that an order of spins or orbitals brings, so the crystal may be unstable against one.", "The values with spin–orbit coupling rest on a further run, with no atom moved and the spins started along c. All the others leave it out. In our tests on six compounds, our DFT code and VASP differed by 0.01 eV per atom on average in the coupling's effect on the formation energy.", "The hull is built from a list of measured and predicted phases of these elements, in the same method. Most of those were relaxed by a learned potential and then loosely by DFT, which in a few left the potential's cell as it was.", "Without spin–orbit coupling, which lowers free atoms of Tl, Pb, Bi and Po, the cohesive energy is too high.", "The states at the Fermi level are averaged over about 0.1 eV.", "A label such as Sr1 counts that element's sites, in the structure's order.", "The formation energy is relative to bcc Li, fcc Sr (ferromagnetic in r²SCAN, unlike the real metal; the moments lower that metal by about 8 meV per Sr atom) and hcp Tl.", "Our list of phases has no other structure of this formula, so none was compared."], "caution": "Some of these results are doubtful; see the notes after them.", "structure": {"cell": {"a": 5.775, "c": 28.351}, "sites": [["Li", "3a", 0, 0, 0], ["Sr", "6c", 0, 0, 0.1278], ["Sr", "6c", 0, 0, 0.3781], ["Tl", "3b", 0, 0, 0.5], ["Tl", "6c", 0, 0, 0.2548]], "relaxed_in": "r²SCAN", "before_relaxation": {"source": "a calculated one from the Alexandria database", "space_group": "R-3m", "cell": {"a": 5.808, "c": 28.456}, "sites": [["Li", "3a", 0, 0, 0], ["Sr", "6c", 0, 0, 0.1269], ["Sr", "6c", 0, 0, 0.3772], ["Tl", "3b", 0, 0, 0.5], ["Tl", "6c", 0, 0, 0.2541]]}}, "values": {"formation_energy_eV_per_atom": -0.416, "energy_above_hull_meV_per_atom": 2, "cohesive_energy_eV_per_atom": 2.29, "band_gap_eV": 0.0, "states_at_fermi_level_per_eV_per_atom": 0.49, "unenhanced_sommerfeld_coefficient_mJ_per_K2_per_mol_of_atoms": 1.16, "density_g_per_cm3": 5.9, "volume_Å3_per_atom": 34.12, "magnetic_order": "ferrimagnetic", "kind_of_order_is_decided_in_this_method": true, "net_moment_μB_per_formula_unit": 0.11, "formation_energy_with_spin_orbit_eV_per_atom": -0.458, "band_gap_with_spin_orbit_eV": 0.0, "states_at_fermi_level_with_spin_orbit_per_eV_per_atom": 0.6, "dimensions_of_bonding": 3, "is_polar": false, "nearest_neighbours_Å": {"Sr–Tl": 3.46, "Li–Sr": 3.57}, "neighbours": {"Li": "8 Sr (6 at 3.57 and 2 at 3.62 Å)", "Sr1": "7 Tl (3 at 3.51, 1 at 3.60 and 3 at 3.61 Å), 1 Li at 3.62 Å and 6 Sr (3 at 4.00 and 3 at 4.08 Å)", "Sr2": "5 Tl (1 at 3.46, 3 at 3.47 and 1 at 3.50 Å), 3 Li at 3.57 Å and 6 Sr (3 at 4.08 and 3 at 4.19 Å)", "Tl1": "8 Sr (2 at 3.46 and 6 at 3.51 Å) [cube]", "Tl2": "8 Sr at 3.47 to 3.61 Å"}, "lowest_mixture_of_other_formulas": [{"formula": "SrTl", "space_group": "Pm-3m", "share_of_atoms": 0.493, "formation_energy_eV_per_atom": -0.518, "structure_is_from": "the Materials Project"}, {"formula": "Sr28Tl11", "space_group": "Imm2", "share_of_atoms": 0.353, "formation_energy_eV_per_atom": -0.367, "structure_is_by_analogy": true}, {"formula": "Li13Tl3", "space_group": "Fd-3m", "share_of_atoms": 0.154, "formation_energy_eV_per_atom": -0.218, "structure_is_by_analogy": true}], "energy_above_that_mixture_meV_per_atom": 2}, "notes_on_the_results": {"notes": ["The relaxed crystal is itself among the listed phases, one from Alexandria.", "DFT often gives a metal weak moments that the real one lacks, so this one's may not be real."]}, "run_times": {"relaxation_and_ground_state": ["The learned potential PET-MAD, first guess at the structure, which DFT may not use (8 atoms): 14 s on 4 vCPUs (AMD EPYC).", "Our DFT code, r²SCAN single point, 7 runs (8 atoms): from 6 s (108 k-points, light settings) to 26 s (108 k-points, spin-polarised, light settings) on 4 vCPUs (Intel Xeon), summing to 1.8 min.", "Our DFT code, r²SCAN single point, 7 runs (spin-polarised): from 6 s to 17 s (both of those: 16 atoms, 54 k-points, light settings) on 16 vCPUs, summing to 82 s.", "Our DFT code, r²SCAN relaxation (8 atoms, 196 k-points, spin-polarised, 4 steps): 17 s on 16 vCPUs (Intel Xeon).", "Our DFT code, r²SCAN single point with band energies (8 atoms, 392 k-points, bands at 98 k-points, spin-polarised): 24 s on 16 vCPUs (Intel Xeon).", "Our DFT code, r²SCAN single point with density of states (8 atoms, 64 k-points, 512-point k-mesh for the density of states, spin-polarised): 35 s on 16 vCPUs (Intel Xeon).", "Our DFT code, r²SCAN+SOC single point with density of states (8 atoms, 64 k-points, 512-point k-mesh for the density of states): 27 s on 16 vCPUs (Intel Xeon).", "Together these used 57 vCPU-minutes."]}}